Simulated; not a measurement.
{"formula": "SrEuAmNbO6", "space_group": "P-1", "property": "magnetic ordering temperature, exchange couplings and magnons", "method": {"name": "r²SCAN+U (U = 5.4 eV on Eu) linear response, with a classical Monte Carlo", "program": "The DFT code and UppASD 6.0.2", "known_error": "In our tests its ordering temperature was within a fifth of the measured one for two antiferromagnetic insulators of Eu, but up to nearly twice it for two ferromagnetic ones and for MnF₂, and 14 to 41% too low for 9 of 12 insulators of 3d elements."}, "notes": ["These values belong to the calculated collinear order, which may well not be the real one, and another order would have others.", "The spins are turned slightly, with all the electrons free to relax, and the energy is mapped on E = −Σ J e·e over pairs of unit vectors, so a positive J favours parallel spins.", "The response is on a k-mesh of 96 points, with 212 empty bands and a smearing of 0.05 eV.", "The Curie–Weiss temperature is much rougher than an ordering temperature, and can have the wrong sign where couplings compete.", "The model leaves out the spins' dipolar energy, which matters where they order at a few kelvin.", "With a U the couplings and magnons may still be too strong. Classical spins order too low, which can hide that in the temperature.", "An element's sites are numbered as they come in the structure.", "The remaining notes are on the crystal's structure and ground state.", "Nearly all the compounds of Am from which the hull is built are copies of like elements' compounds, so a missing competing phase is likelier than usual.", "r²SCAN can make the volume of a compound of divalent Eu 5% too small.", "A partly filled 5f shell has several states in r²SCAN, and a calculation can end in one that is up to 0.1 eV per atom above the lowest, with another gap and another ranking of the magnetic orders. In our tests against measurement, r²SCAN bound trivalent americium too weakly, by about 0.8 eV for each Am atom, and tetravalent by 0.4. So it can make americium divalent where it really isn't.", "The ground state's moments on americium are the spins alone, without the orbital moments that spin–orbit coupling brings. In trivalent americium, the usual kind, the orbital moment cancels the spin, so americium may really have no moment.", "r²SCAN can choose the wrong magnetic order, or give one to a crystal that really has none."], "caution": "Some of these results are doubtful; see the notes after them.", "values": {"curie_temperature_K": null}, "structure": {"cell": {"a": 5.821, "b": 5.998, "c": 8.314, "alpha": 90.29, "beta": 90.13, "gamma": 90.36}, "sites": [["Sr", "2i", 0.0115, 0.5475, 0.7538], ["Eu", "2i", 0.4829, 0.049, 0.7493], ["Am", "1a", 0, 0, 0], ["Am", "1h", 0.5, 0.5, 0.5], ["Nb", "1b", 0, 0, 0.5], ["Nb", "1e", 0.5, 0.5, 0], ["O", "2i", 0.1135, 0.0388, 0.273], ["O", "2i", 0.1847, 0.2697, 0.5651], ["O", "2i", 0.2196, 0.3152, 0.9557], ["O", "2i", 0.273, 0.8112, 0.5536], ["O", "2i", 0.3252, 0.7774, 0.9389], ["O", "2i", 0.403, 0.5492, 0.2284]], "relaxed_in": "r²SCAN", "starting_structure": "a guess, made by putting other elements into another crystal's structure, with its cell estimated from like compounds, by learned potentials and a fit to DFT's volumes"}, "ground_state": {"method": "r²SCAN", "program": "dft", "energy_above_hull_meV_per_atom": 11, "magnetic_order": "ferromagnetic", "kind_of_order_is_decided_in_this_method": false}, "notes_on_the_results": {"notes": ["Because of the f moments of Am, none of the figures below is given as a value.", "In this calculation it is an insulator, with a gap of 0.44 eV. That is judged on a k-mesh, between whose points so narrow a gap may close. Its spins are Eu 6.97, Am1 6.02 and Am2 6.02 μB, with what they induce around them. Spin–orbit coupling is left out, and the functional describes the f moments of Am badly, so what follows may be far from the truth.", "The chief couplings in meV, each with the first atom's number of such neighbours: Eu–Am2 +2.45 (1 at 3.42 Å), +2.70 (1 at 3.88 Å); Eu–Am1 +3.48 (1 at 3.51 Å), +1.61 (1 at 3.67 Å); Eu–Eu +0.10 (1 at 4.19 Å); Am1–Am2 +0.34 (2 at 5.90 Å), +0.07 (4 at 5.90 Å); Am1–Am1 +0.56 (2 at 6.00 Å). They are chosen by strength, number and nearness, and the strongest left out is Am1–Am1 +0.46 (2 at 8.33 Å).", "All of one atom's couplings add up to: Eu +11.0, Am1 +15.5, Am2 +14.2 meV. The model fades them out between 7 and 14 Å, and each sum is of the faded ones, though the chief couplings are given whole.", "In the model this order is stable against every small turn, so no spiral, canting or other order lies lower.", "In a classical Monte Carlo (UppASD) it orders at 36 K, against 51 K in mean field. The Curie–Weiss temperature is +48 K for these classical spins.", "Magnons, by UppASD's linear spin-wave theory without anisotropy: their band is 7.0 meV wide, and the stiffness D of ħω = Dq² is 13 meV Å², the geometric mean of three principal values that run from 10 to 16. That is an exchange stiffness A of 0.47 pJ/m.", "In our tests this response put near neighbours' couplings up to about 4 meV too far in favour of the order that it started from. With couplings as weak as these, that can decide whether the order is stable, and raise its temperature and its magnons' energies and speeds.", "With the same couplings, quantum spins that all had one S would have mean-field and Curie–Weiss temperatures (S + 1)/S times as large as these classical ones. But the model's moments differ in size, and if the real spins do too, no such factor holds.", "The remaining notes are on the crystal's structure and ground state.", "The magnetic order is undecided, since the lowest states are too close to rank with confidence.", "r²SCAN puts europium's filled 4f states too high, so the real gap may be much wider than r²SCAN's. r²SCAN puts the filled 5f levels of americium too high and the empty ones too low, so the real gap may be much wider than r²SCAN's, as it was by 1.5 to 2 eV in our tests of three dioxides."]}, "run_times": {"this_property": ["r²SCAN+U single point (20 atoms, 60 k-points, spin-polarised, light settings): 27 s on 16 vCPUs (AMD EPYC).", "r²SCAN+U single point with exchange couplings (20 atoms, 96 k-points, spin-polarised): 33 min on 16 vCPUs (Intel Xeon).", "UppASD, classical Heisenberg Monte Carlo temperature scan with the model's ground state and spin waves (4 spins and 316 couplings per cell, supercells of some thousands of spins): 19 s on 16 vCPUs (AMD EPYC).", "Together these used 9.1 vCPU-hours."]}}